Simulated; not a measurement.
{"formula": "C3H5N5", "space_group": "P2_1/c", "property": "refractive index and optical absorption", "method": {"name": "r²SCAN+rVV10 by independent particles, moved to HSE06's gap, without excitons, local fields, phonons or spin–orbit coupling", "program": "dft", "known_error": "In our tests on three crystals of molecules or rare-gas atoms the refractive index was 6 to 9% too high, partly because their relaxed cells are denser than the measured ones."}, "notes": ["Local fields, which are strong in a molecule or a molecular ion, would lower the index most along its bonds, and can halve the birefringence.", "The onsets rest on HSE06's gap, which is too narrow in such crystals, and leave out excitons, which lower a real edge and so take back much of that error, or reverse it. In our two tests, that gap lay 0.3 and 0.4 eV above the measured edge of absorption.", "The remaining notes are on the crystal's structure and ground state.", "In a crystal of molecules, the gap in r²SCAN+rVV10 was typically 35 to 45% narrower than by G₀W₀ in our tests."], "caution": "The crystal's structure or ground state is in some doubt; see the notes after the results.", "values": {"refractive_index_at_long_wavelengths": 1.71, "electronic_permittivity": 2.91, "refractive_index_at_589_nm": 1.73, "refractive_index_at_589_nm_by_polarisation": {"at 18° from a": 1.56, "along b": 1.81, "at 39° from c": 1.82}, "birefringence_at_long_wavelengths": 0.243, "birefringence_at_589_nm": 0.262, "abbe_number": 41, "onset_of_direct_absorption_at_1_per_μm_eV": 4.93, "onset_above_band_gap_eV": 0.0, "onset_of_direct_absorption_at_10_per_μm_eV": 4.96, "direct_absorption_at_589_nm_per_μm": 0, "efficiency_of_an_ideal_solar_cell_0.5_μm_thick_by_direct_absorption_percent": 0.0}, "structure": {"cell": {"a": 7.07, "b": 6.71, "c": 10.103, "beta": 111.02}, "sites": [["C", "4e", 0.1444, 0.1107, 0.337], ["C", "4e", 0.2457, 0.1992, 0.9206], ["C", "4e", 0.3333, 0.0384, 0.5731], ["H", "4e", -0.018, 0.1284, 0.2826], ["H", "4e", 0.1328, 0.1048, 0.9401], ["H", "4e", 0.2134, 0.0602, 0.2619], ["H", "4e", 0.3243, 0.1135, 0.8644], ["H", "4e", 0.4548, 0.1849, 0.1432], ["N", "4e", 0.1542, 0.7223, 0.9714], ["N", "4e", 0.1915, 0.5299, 0.9543], ["N", "4e", 0.2662, 0.7345, 0.6004], ["N", "4e", 0.3819, 0.6061, 0.1691], ["N", "4e", 0.3919, 0.2245, 0.5566]], "relaxed_in": "r²SCAN+rVV10", "starting_structure": "a measured one from the Crystallography Open Database"}, "ground_state": {"method": "r²SCAN+rVV10", "program": "dft", "energy_above_hull_meV_per_atom": 299, "magnetic_order": "none"}, "notes_on_the_results": {"notes": ["Every transition is moved up by 1.10 eV, which makes the least direct gap 4.93 eV, as in HSE06. That is also its band gap.", "The transition across r²SCAN+rVV10's least direct gap, at Γ, is weak: its Kane energy 2|p|²/m is 0.52 eV, as a mean over polarisations. The first transition at that point whose mean Kane energy is 1 eV or more lies 1.86 eV higher. But absorption is strong just above that gap, so the transition across the least direct gap doesn't describe the edge.", "Some polarisation reaches 1 per μm at 4.93 eV, and at 5.06 eV all of them do, a spread of 0.13 eV. The first polarisation lies at 49° from c and the last at 26° from a, 88° apart.", "Up to 12 eV, the mean ε₂, smoothed by 0.1 eV, has 5 peaks, of which the lowest in energy and the most prominent are 1.2 at 5.1 eV, 3.7 at 7.3 eV, 2.1 at 8.3 eV and 2.4 at 9.4 eV.", "The remaining notes are on the crystal's structure and ground state.", "Its volume ends 8% smaller than in the measured structure from which it began. The calculation leaves out thermal and zero-point expansion.", "Another structure of this formula, a measured one (COD 2214190) in space group P2_1/c too, made of separate C₃H₅N₅ molecules whose atoms are bonded differently, lies 251 meV per atom below the crystal."]}, "run_times": {"this_property": ["HSE06 single point with band energies (52 atoms, 12 k-points, bands at 6 k-points): 24 s on 16 vCPUs (AMD EPYC).", "r²SCAN+rVV10 single point with independent-particle optics (52 atoms, 36 k-points, 200 bands, k·p interpolation between the k-points): 27 s on 16 vCPUs (AMD EPYC).", "r²SCAN+rVV10 single point with independent-particle optics (52 atoms, 36 k-points, 1 k-point for the optics, 75 empty bands): 25 s on 16 vCPUs (AMD EPYC).", "Together these used 20 vCPU-minutes."]}}